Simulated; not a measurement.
{"formula": "BiInO3", "space_group": "Pna2_1", "property": "barrier to an ion's migration", "of": {"ion": "O", "charge": -2, "mechanism": "vacancy", "path": "the easiest"}, "method": {"name": "r²SCAN in a supercell, on paths from nudged elastic bands in the learned potential PET-MAD", "program": "The DFT code, with UPET 0.3.1 and ASE 3.30 for the paths", "known_error": "For doubly charged ions in crystals without moments we have compared only four barriers with measurements, which plain r²SCAN missed by 0.1 to 0.3 eV, three of them too low."}, "notes": ["The barrier is the least energy, above the lowest form of one isolated vacancy, at which the hops that were found join into an endless path. The energy to make the vacancy, its binding to other defects, and zero-point motion are left out.", "The supercell has 80 atoms and repeats every 11.2 Å, with the crystal's lattice held. The vacancy is made by removing O²⁻, against a uniform background charge, so no polaron goes with it.", "The potential's own figures come from structures that the learned potential PET-MAD relaxed and DFT didn't. The potential was trained on r²SCAN, and has no notion of charge.", "Within one search, any second potential only recalculates the energies, with no atom moved, and its figures aren't given here.", "An element's sites are numbered in the order in which the structure lists them.", "The search follows a limited number of forms and hops, and can miss a lower path.", "Fixed settings of the search for hops, unless a run says otherwise: BFGS relaxes the defect's forms to 0.015 eV/Å or for 150 steps, whichever comes first. Each hop is first relaxed halfway along, in up to 5 of the roomiest ways past the atoms in between. Only hops that may bear on a barrier, and a few more, get a band, by one of those ways. Another way gets one only if its middle lies below that band's top, so a lower way can be missed. A band starts with 5 to 9 images between its ends, and has springs of 1 eV/Å² and the improved tangent. FIRE moves it to 0.3 eV/Å or for 25 steps, and then, with its top image climbing and looser limits for the others, to 0.04 eV/Å or for 80 steps. A band that passes a resting place is split there. A top image that hasn't settled is then moved on its own, by BFGS. A hop is given up if its ends relax to other places, if over 0.12 eV/Å is left on its top image, or if an atom jumps over 2.2 Å between images. In a larger cell BFGS relaxes each form and saddle to 0.01 eV/Å or for 110 steps, with a saddle kept from moving along its band. Any band still running 120 minutes into the search is stopped, and so is any relaxation at 180 minutes.", "Fixed settings of DFT's correction of a hop: it takes up to 10 quasi-Newton steps, which start from the potential's force constants and move no atom over 0.2 Å. They end once the next is predicted to change the energy by under 0.02 eV, or 0.06 after the last that is allowed, and that change is added. A saddle whose first forces reach 0.15 eV/Å (rms) is also tested by a step off it, if any step is left.", "The values leave out spin–orbit coupling.", "The remaining notes are on the crystal's structure and ground state.", "With spin–orbit coupling a gap in r²SCAN is usually too narrow, so it needn't be nearer the real one than the gap without."], "caution": "Some of these results are doubtful; see the notes after them.", "structure": {"cell": {"a": 5.965, "b": 5.624, "c": 8.436}, "sites": [["Bi", "4a", 0.062, 0.0049, 0], ["In", "4a", 0.0023, 0.5023, 0.2208], ["O", "4a", 0.0457, 0.611, 0.4619], ["O", "4a", 0.1671, 0.163, 0.2254], ["O", "4a", 0.2045, 0.197, 0.6427]], "relaxed_in": "r²SCAN", "starting_structure": "a calculated one from the Materials Project"}, "values": {"barrier_eV": 0.52, "path_crosses_the_crystal": "along b", "hops_calculated_in_DFT": [{"between": "O3 and O2", "length_Å": 2.82, "saddle_above_the_lowest_form_eV": 0.36}, {"between": "O1 and O3", "length_Å": 3.08, "saddle_above_the_lowest_form_eV": 0.51}, {"between": "O1 and O2", "length_Å": 2.86, "saddle_above_the_lowest_form_eV": 0.52}, {"between": "O1 and O3", "length_Å": 3.12, "saddle_above_the_lowest_form_eV": 0.55}, {"between": "O1 and O2", "length_Å": 2.82, "saddle_above_the_lowest_form_eV": 0.6}, {"between": "O2 and O2", "length_Å": 3.14, "direction": "in the ab plane", "saddle_above_the_lowest_form_eV": 0.65}, {"between": "O1 and O3", "length_Å": 2.94, "saddle_above_the_lowest_form_eV": 0.74}, {"between": "O1 and O2", "length_Å": 3.29, "saddle_above_the_lowest_form_eV": 0.75}, {"between": "O3 and O2", "length_Å": 3.18, "saddle_above_the_lowest_form_eV": 0.81}], "energy_above_the_lowest_form_eV": {"O1": 0.0, "O3": 0.02, "O2": 0.09}, "neighbours_of_the_moving_ion": {"at_the_limiting_saddle": "1 In at 2.08 Å and 2 Bi at 2.15 to 2.36 Å", "nearest_other_atom_there": "O at 2.62 Å", "nearest_In_there_had_they_not_moved": "1.82 Å", "nearest_In_when_it_is_on_its_lattice_site": "2 at 2.15 to 2.21 Å"}, "by_the_learned_potential_alone": {"barrier_without_size_correction_eV": null, "energies_along_the_limiting_hop_without_size_correction_eV": [0.0, 0.33, 0.57, 0.74, 0.46, 0.25, 0.27], "limiting_hop_bows_by_Å": 0.5}}, "ground_state": {"method": "r²SCAN", "program": "dft", "energy_above_hull_meV_per_atom": 29, "magnetic_order": "none"}, "notes_on_the_results": {"notes": ["As the potential relaxes it in this supercell, without DFT, the vacancy is lowest at O1. It is 0.19 eV higher at O3 and 0.20 eV higher at O2. As DFT relaxed O1, an atom moved 0.8 Å, so its energy may be another form's.", "The barrier isn't corrected for the strain between the defect and its periodic copies, which is often worth 0.1 eV. The potential's correction, from a cell of 320 atoms (16.4 Å), wasn't applied, since the potential misses r²SCAN's energy for a form or saddle here by over 0.2 eV.", "On the potential's vacancy and saddle, r²SCAN found forces of 0.48 eV/Å (rms). Relaxing them in r²SCAN moved atoms by up to 0.81 Å. That took 6 steps for the vacancy and 1 step for the saddle.", "Of 21 candidate hops, the potential has a finished band for 10. With no correction for the cell's size, it has the limiting hop's top at 0.74 eV. The lowest hop that this calculation left to the potential is one from O1 to O2, of 3.38 Å, with its top at 1.10 eV. Those with no finished band include one from O1 to O3, of 3.26 Å, whose roughly relaxed middle lies at 1.30 eV.", "Joining hops into one network in all three directions takes 0.60 eV, by a calculation that rests partly on structures which only the potential relaxed.", "The potential's own barrier has no value, since the vacancy's forms shift against each other by 0.80 eV between supercells of 80 and 320 atoms. Taken as they stand, its energies give 0.74 eV in this supercell.", "The remaining notes are on the crystal's structure and ground state.", "Without spin–orbit coupling, a wide gap in r²SCAN of an oxide of Bi is typically within about 10% of the measured edge of absorption."]}, "run_times": {"this_property": ["The learned potential PET-MAD, relaxations and nudged elastic bands for a vacancy's hops, then single points of the smaller cell in PET-OMat (79 atoms, at least 10 paths, minima and saddles relaxed again with 319 atoms): 8.9 min on 16 vCPUs (AMD EPYC).", "The learned potential PET-MAD, finite-difference Hessian to precondition DFT's steps, 12 runs (79 atoms): 50 s to 1.8 min each on 4 vCPUs, summing to 15 min.", "r²SCAN single point, 29 runs (79 atoms, 1 k-point, charged cell): 23 to 38 s each on 4 vCPUs (AMD EPYC), summing to 13 min.", "Together these used 4.3 vCPU-hours."]}}